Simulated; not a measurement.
{"formula": "FeSiF6", "space_group": "P-1", "property": "magnetic ordering temperature, exchange couplings and magnons", "method": {"name": "r²SCAN+U (U = 2.5 eV on Fe) fit to collinear orders' energies, with a classical Monte Carlo", "program": "The DFT code and UppASD 6.0.2", "known_error": "On oxides and fluorides with a U it was mostly too low, and came within a quarter of the measured ordering temperature for 7 of 9 in our first test but only 1 of 11 in a second, where it gave 0.1 to 2 times the measured one, and it was far too high for a ferromagnetic iodide."}, "notes": ["These values belong to the calculated collinear order, which may well not be the real one, and another order would have others.", "The couplings are from the energies of collinear orders, with the relaxed crystal held. 20 runs were made, in cells of up to 32 atoms. The k-meshes have 24 to 60 points.", "The magnons are from linear spin-wave theory without anisotropy.", "The Curie–Weiss temperature is much rougher than an ordering temperature, and can have the wrong sign where couplings compete.", "A coupling's neighbours are the number of such pairs that an atom of its first site has, on average.", "With the same couplings, quantum spins S would have mean-field and Curie–Weiss temperatures (S + 1)/S times as large as these classical ones.", "With a U the couplings and magnons may still be too strong. Classical spins order too low, which can hide that in the temperature.", "The remaining notes are on the crystal's structure and ground state.", "In our tests on five chlorides and bromides, the gap in r²SCAN with a U was up to 1.5 eV too narrow. We have tested no fluoride, whose gap may be several eV too narrow.", "r²SCAN+U can choose the wrong magnetic order, or give one to a crystal that really has none."], "caution": "The crystal's structure or ground state is in some doubt; see the notes after the results.", "structure": {"cell": {"a": 4.847, "b": 4.92, "c": 5.199, "alpha": 62.79, "beta": 62.45, "gamma": 60.87}, "sites": [["Fe", "1a", 0, 0, 0], ["Si", "1h", 0.5, 0.5, 0.5], ["F", "2i", 0.1581, 0.3967, 0.7273], ["F", "2i", 0.275, 0.8338, 0.2796], ["F", "2i", 0.4031, 0.7213, 0.7189]], "relaxed_in": "r²SCAN+U (U = 2.5 eV on Fe)", "starting_structure": "a calculated one from the Alexandria database"}, "values": {"neel_temperature_K": null, "mean_field_temperature_K": 1.9, "curie_weiss_temperature_K": -2.0, "model_keeps_the_order": true, "magnon_bandwidth_meV": 0.29, "fastest_magnon_speed_km_per_s": 0.17, "slowest_magnon_speed_km_per_s": 0.02, "mean_spins_with_what_they_induce_μB": {"Fe": 4.0}, "chief_couplings": [{"pair": "Fe–Fe", "distance_Å": 4.85, "neighbours": 2, "spins": "parallel", "J_meV": -0.02}, {"pair": "Fe–Fe", "distance_Å": 4.92, "neighbours": 2, "spins": "parallel", "J_meV": 0.01}, {"pair": "Fe–Fe", "distance_Å": 4.95, "neighbours": 2, "spins": "parallel", "J_meV": 0.01}, {"pair": "Fe–Fe", "distance_Å": 5.2, "neighbours": 2, "spins": "opposed", "J_meV": -0.08}, {"pair": "Fe–Fe", "distance_Å": 5.22, "neighbours": 2, "spins": "opposed", "J_meV": -0.03}, {"pair": "Fe–Fe", "distance_Å": 5.28, "neighbours": 2, "spins": "opposed", "J_meV": -0.14}, {"pair": "Fe–Fe", "distance_Å": 7.16, "neighbours": 2, "spins": "opposed", "J_meV": 0.0}]}, "ground_state": {"method": "r²SCAN+U", "program": "dft", "energy_above_hull_meV_per_atom": 0, "magnetic_order": "antiferromagnetic", "kind_of_order_is_decided_in_this_method": false}, "notes_on_the_results": {"notes": ["They are fitted to E = −Σ J e·e over pairs of unit vectors, so a positive J favours parallel spins. There are 7 couplings, out to 7.2 Å, which take in those of longer bonds. The fit misses the energies by 0.00 meV per spin, where those energies span 0.50 meV per spin.", "All of one atom's couplings add up to: Fe +0.49 meV. In such a sum each counts as positive where it favours this order. In the model, parallel spins lie 0.50 meV per spin above this order, with the structure held.", "In the model this order is stable against every small turn, so no spiral, canting or other order lies lower.", "In a classical Monte Carlo (UppASD) it orders at 1.1 K, against 1.9 K in mean field. In one direction the order has next to no stiffness, so the Monte Carlo's figure depends much on the shape of the sample that was simulated, and isn't given as a value.", "The remaining notes are on the crystal's structure and ground state.", "The magnetic order is undecided, since the lowest states are too close to rank with confidence."]}, "run_times": {"this_property": ["r²SCAN+U single point, 20 runs (spin-polarised): from 7 s (16 atoms, 60 k-points) to 20 s (32 atoms, 30 k-points) on 16 vCPUs (AMD EPYC), summing to 3.6 min.", "UppASD, classical Heisenberg Monte Carlo temperature scan with the model's ground state and spin waves (2 spins and 14 couplings per cell, supercells of some thousands of spins): 19 s on 16 vCPUs (AMD EPYC).", "Together these used 63 vCPU-minutes."]}}